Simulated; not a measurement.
{"material": "PdS₂ on PtS₂", "family": "stacked monolayers of transition-metal dichalcogenides", "design": {"first": "PtS2", "second": "PdS2"}, "what": "The band offsets of one monolayer on another. The barrier for an electron is the second sheet's conduction edge less the first's, and for a hole the first's valence edge less the second's. Where a sheet's two faces are of different elements, the one named last faces the other sheet. A polar sheet's free structure may be given either way up. No sheet's stability was tested. Structures are Cartesian, in Å.", "method": "The programs are VASP 6.6.1 (our patched build r9) and our DFT code, both without spin polarisation. Each free sheet is relaxed in r²SCAN+rVV10 in VASP, within its structure type, after a rough relaxation in PBEsol. Its band edges against the vacuum are from HSE06 in VASP, plus a shift by spin–orbit coupling. Its r²SCAN edges, which are given for comparison, are also VASP's, without the coupling. For PtS₂, the spin–orbit shift is from r²SCAN in VASP. For PdS₂, the spin–orbit shift is from r²SCAN in VASP. A slightly strained common cell gives the spacing, the binding and the dipole that joining makes, which is added to the offsets. The stack is relaxed in r²SCAN+rVV10 in VASP, with no dipole correction, and then in our DFT code, with a dipole correction, to forces of 0.03 eV/Å. Its binding and dipole are from single points in r²SCAN+rVV10 in our DFT code, with a dipole correction and without spin–orbit coupling. The common cell stands for a twisted or incommensurate stack, on which the spacing and binding depend. The sheets' mixing of states and screening of each other are left out, as are excitons, and an alloy is one ordered cell. The check against measurements used only VASP, with spin–orbit shifts from r²SCAN, so the steps in our DFT code are untested against measurement.", "check_against_measurements": {"summary": "Five measured barriers for electrons, all between dichalcogenides of Mo, W or Pt, were missed by 0.07 eV on average, and the difference between two that share a sheet by 0.13 eV, against 0.29 for predicting no change. Three are differences of excitons' energies that neglect their binding, so are probably too small (Baranowski 2017, Catanzaro 2023, Zhao 2024), one is converted from a valence offset (Li 2021, with Goryca 2019's gaps), and the only one from tunnelling spectra was missed by 0.26 eV (Zhang 2025). No polar sheet, no sheet of Zr, Hf or Pd, and no gap or binding energy was checked.", "properties": {"barrier for electrons": {"bar": "missed, with only five measured junctions and four independent changes, where it asks for six of each (their error in a change was 0.13 eV, against 0.29 for predicting none)", "least_change_taken_as_resolved": "0.3 eV"}}, "failed": {"barrier for holes": "an error in a change of 1.12 eV, against a bar of 0.35 and 1.07 for predicting no change, mostly through three doubtful measurements among nine"}}, "caution": "Some of these results are doubtful; see the notes after them.", "first": {"name": "PtS2", "formula": "PtS2", "structure_type": "octahedra, like CdI₂", "edges_against_the_facing_vacuum_eV": {"r2SCAN": {"valence": -6.638, "conduction": -4.574}, "HSE06": {"valence": -7.033, "conduction": -4.344}, "HSE06_with_spin_orbit_shift": {"valence": -6.944, "conduction": -4.323}}, "edges_in_this_cell's_zone": ["0.49 Å⁻¹ from Γ", "0.46 Å⁻¹ from Γ"], "gap_eV": 2.621, "least_direct_gap_eV": 2.742, "vacuum_rise_from_far_to_facing_side_eV": -0.0, "before_relaxing": {"symbols": ["S", "Pt", "S"], "cell": [[3.4463, 0.0, 0.0], [-1.72315, 2.984583, 0.0], [0.0, 0.0, 16.719636]], "positions": [[-0.0, 1.989722, 7.0], [0.0, 0.0, 8.359818], [1.72315, 0.994861, 9.719636]]}, "relaxed": {"symbols": ["S", "Pt", "S"], "cell": [[3.526141, 0.0, 0.0], [-1.76307, 3.053728, 0.0], [0.0, 0.0, 16.491463]], "positions": [[-0.0, 2.035818, 7.0], [-0.0, 0.0, 8.245732], [1.76307, 1.017909, 9.491463]]}}, "second": {"name": "PdS2", "formula": "PdS2", "structure_type": "pentagons, like PdSe₂", "edges_against_the_facing_vacuum_eV": {"r2SCAN": {"valence": -5.717, "conduction": -4.298}, "HSE06": {"valence": -6.219, "conduction": -3.982}, "HSE06_with_spin_orbit_shift": {"valence": -6.212, "conduction": -3.998}}, "edges_in_this_cell's_zone": ["0.41 Å⁻¹ from Γ", "0.81 Å⁻¹ from Γ"], "gap_eV": 2.214, "least_direct_gap_eV": 2.674, "vacuum_rise_from_far_to_facing_side_eV": -0.0, "before_relaxing": {"symbols": ["Pd", "Pd", "S", "S", "S", "S"], "cell": [[5.4168, 0.0, 0.0], [0.0, 5.5388, 0.0], [0.0, 0.0, 15.3176]], "positions": [[0.0, 0.0, 7.6588], [2.7084, 2.7694, 7.6588], [2.112552, -0.636962, 7.0], [-2.112552, 0.636962, 8.3176], [0.595848, 2.132438, 7.0], [-0.595848, -2.132438, 8.3176]]}, "relaxed": {"symbols": ["Pd", "Pd", "S", "S", "S", "S"], "cell": [[5.40475, 0.0, 0.0], [0.0, 5.522563, 0.0], [0.0, 0.0, 15.2937]], "positions": [[0.0, 0.0, 7.64685], [2.702375, 2.761282, 7.64685], [2.150235, 4.914822, 7.0], [3.254515, 0.607741, 8.2937], [0.55214, 2.15354, 7.0], [4.85261, 3.369023, 8.2937]]}}, "alignment": "type II, with electrons in PtS₂ and holes in PdS₂, 2.02 eV apart", "barriers_from_first_into_second_eV": {"electron": 0.19, "hole": -0.596}, "stack": {"principal_strains": [[0.0059, -0.0018], [0.0019, -0.0058]], "spacing_A": 3.074, "rigid_binding_meV_per_A2": 16.47, "rise_of_second_sheet_by_the_dipole_eV": -0.136, "before_relaxing": {"symbols": ["S", "Pt", "S", "S", "Pt", "S", "S", "Pt", "S", "S", "Pt", "S", "S", "Pt", "S", "S", "Pt", "S", "S", "Pt", "S", "S", "Pt", "S", "S", "Pt", "S", "S", "Pt", "S", "S", "Pt", "S", "S", "Pt", "S", "S", "Pt", "S", "S", "Pt", "S", "S", "Pt", "S", "S", "Pt", "S", "S", "Pt", "S", "S", "Pt", "S", "S", "Pt", "S", "S", "Pt", "S", "S", "Pt", "S", "S", "Pt", "S", "Pd", "Pd", "S", "S", "S", "S", "Pd", "Pd", "S", "S", "S", "S", "Pd", "Pd", "S", "S", "S", "S", "Pd", "Pd", "S", "S", "S", "S", "Pd", "Pd", "S", "S", "S", "S", "Pd", "Pd", "S", "S", "S", "S", "Pd", "Pd", "S", "S", "S", "S", "Pd", "Pd", "S", "S", "S", "S"], "cell": [[12.255819, 0.0, 0.0], [2.923587, 19.406775, 0.0], [0.0, 0.0, 21.187163]], "positions": [[11.119655, 15.878271, 7.0], [12.128212, 17.642522, 8.245732], [10.085576, 17.642522, 9.491463], [11.145176, 12.349766, 7.0], [12.153733, 14.114018, 8.245732], [10.111097, 14.114018, 9.491463], [11.170698, 8.821262, 7.0], [12.179255, 10.585513, 8.245732], [10.136619, 10.585513, 9.491463], [11.196219, 5.292757, 7.0], [12.204776, 7.057009, 8.245732], [10.16214, 7.057009, 9.491463], [11.221741, 1.764253, 7.0], [12.230298, 3.528504, 8.245732], [10.187662, 3.528504, 9.491463], [8.068461, 14.114018, 7.0], [9.077018, 15.87827, 8.245732], [7.034382, 15.87827, 9.491463], [8.093982, 10.585514, 7.0], [9.102539, 12.349766, 8.245732], [7.059903, 12.349766, 9.491463], [8.119504, 7.057009, 7.0], [9.128061, 8.821261, 8.245732], [7.085425, 8.821261, 9.491463], [8.145025, 3.528505, 7.0], [9.153582, 5.292757, 8.245732], [7.110946, 5.292757, 9.491463], [8.170547, 0.0, 7.0], [9.179104, 1.764252, 8.245732], [7.136468, 1.764252, 9.491463], [4.991745, 15.878271, 7.0], [6.000302, 17.642522, 8.245732], [3.957666, 17.642522, 9.491463], [5.017267, 12.349766, 7.0], [6.025824, 14.114018, 8.245732], [3.983188, 14.114018, 9.491463], [5.042788, 8.821262, 7.0], [6.051345, 10.585513, 8.245732], [4.008709, 10.585513, 9.491463], [5.06831, 5.292757, 7.0], [6.076867, 7.057009, 8.245732], [4.034231, 7.057009, 9.491463], [5.093831, 1.764253, 7.0], [6.102388, 3.528504, 8.245732], [4.059752, 3.528504, 9.491463], [8.042939, 17.642523, 7.0], [6.12791, 0.0, 8.245732], [4.085274, -0.0, 9.491463], [14.19637, 14.114018, 7.0], [2.949108, 15.87827, 8.245732], [13.162292, 15.87827, 9.491463], [1.966073, 10.585514, 7.0], [2.97463, 12.349766, 8.245732], [13.187813, 12.349766, 9.491463], [1.991594, 7.057009, 7.0], [3.000151, 8.821261, 8.245732], [13.213334, 8.821261, 9.491463], [2.017116, 3.528505, 7.0], [3.025673, 5.292757, 8.245732], [0.983037, 5.292757, 9.491463], [2.042637, 0.0, 7.0], [3.051194, 1.764252, 8.245732], [1.008558, 1.764252, 9.491463], [14.170849, 17.642523, 7.0], [0.0, 0.0, 8.245732], [10.213183, -0.0, 9.491463], [5.566645, 14.725081, 13.540313], [9.213865, 13.512158, 13.540313], [10.910229, 14.953765, 14.187163], [7.5175, 12.07055, 12.893463], [7.739691, 15.175406, 14.187163], [10.688037, 11.848909, 12.893463], [10.528025, 17.150928, 13.540313], [14.175245, 15.938005, 13.540313], [3.61579, 17.379612, 14.187163], [12.47888, 14.496397, 12.893463], [12.701072, 17.601253, 14.187163], [3.393598, 14.274755, 12.893463], [2.938322, 7.44754, 13.540313], [6.585542, 6.234617, 13.540313], [8.281906, 7.676224, 14.187163], [4.889177, 4.79301, 12.893463], [5.111369, 7.897866, 14.187163], [8.059715, 4.571368, 12.893463], [7.899703, 9.873387, 13.540313], [11.546923, 8.660464, 13.540313], [13.243287, 10.102071, 14.187163], [9.850558, 7.218857, 12.893463], [10.072749, 10.323713, 14.187163], [13.021095, 6.997215, 12.893463], [12.861083, 12.299234, 13.540313], [4.252484, 11.086311, 13.540313], [5.948848, 12.527918, 14.187163], [2.556119, 9.644704, 12.893463], [2.778311, 12.74956, 14.187163], [5.726656, 9.423062, 12.893463], [0.31, 0.17, 13.540313], [6.880806, 18.363851, 13.540313], [5.653584, 0.398684, 14.187163], [5.184442, 16.922244, 12.893463], [2.483046, 0.620326, 14.187163], [8.354979, 16.700602, 12.893463], [5.271381, 2.595847, 13.540313], [8.9186, 1.382924, 13.540313], [10.614964, 2.824531, 14.187163], [10.145822, 19.348091, 12.893463], [7.444427, 3.046172, 14.187163], [13.316359, 19.126449, 12.893463], [10.232761, 5.021694, 13.540313], [1.624162, 3.80877, 13.540313], [3.320526, 5.250377, 14.187163], [12.183616, 2.367163, 12.893463], [12.405807, 5.472019, 14.187163], [3.098334, 2.145521, 12.893463]]}, "relaxed": {"symbols": ["S", "Pt", "S", "S", "Pt", "S", "S", "Pt", "S", "S", "Pt", "S", "S", "Pt", "S", "S", "Pt", "S", "S", "Pt", "S", "S", "Pt", "S", "S", "Pt", "S", "S", "Pt", "S", "S", "Pt", "S", "S", "Pt", "S", "S", "Pt", "S", "S", "Pt", "S", "S", "Pt", "S", "S", "Pt", "S", "S", "Pt", "S", "S", "Pt", "S", "S", "Pt", "S", "S", "Pt", "S", "S", "Pt", "S", "S", "Pt", "S", "Pd", "Pd", "S", "S", "S", "S", "Pd", "Pd", "S", "S", "S", "S", "Pd", "Pd", "S", "S", "S", "S", "Pd", "Pd", "S", "S", "S", "S", "Pd", "Pd", "S", "S", "S", "S", "Pd", "Pd", "S", "S", "S", "S", "Pd", "Pd", "S", "S", "S", "S", "Pd", "Pd", "S", "S", "S", "S"], "cell": [[12.255819, 0.0, 0.0], [2.923587, 19.406775, 0.0], [0.0, 0.0, 21.038111]], "positions": [[11.19975, 15.937874, 7.127622], [12.205932, 17.736481, 8.319443], [10.166336, 17.739963, 9.566249], [11.232842, 12.440669, 7.154071], [12.229728, 14.204572, 8.402766], [10.170858, 14.213124, 9.628956], [11.265098, 8.936454, 7.085568], [12.255144, 10.674078, 8.386085], [10.193465, 10.651852, 9.595281], [11.275248, 5.394317, 7.015225], [12.291338, 7.144093, 8.289515], [10.260132, 7.13586, 9.505302], [11.278059, 1.864607, 6.979998], [12.308537, 3.61977, 8.238484], [10.273217, 3.634062, 9.492328], [8.161419, 14.190966, 7.094178], [9.151474, 15.963182, 8.346914], [7.084879, 15.978406, 9.547978], [8.164322, 10.689543, 7.100703], [9.17675, 12.441712, 8.363735], [7.122687, 12.470257, 9.568192], [8.179545, 7.163204, 7.045176], [9.206914, 8.913987, 8.307135], [7.183064, 8.908367, 9.567757], [8.203035, 3.631772, 7.024883], [9.231564, 5.390693, 8.262618], [7.197598, 5.401078, 9.517956], [11.16413, 19.477799, 7.051801], [9.252935, 1.868442, 8.253479], [7.225202, 1.869368, 9.533262], [5.048695, 15.96487, 7.056943], [6.071376, 17.735377, 8.288383], [4.018359, 17.789986, 9.510913], [5.067619, 12.422539, 7.105504], [6.096003, 14.211239, 8.301949], [4.083775, 14.240481, 9.566238], [5.098668, 8.928761, 7.110724], [6.125123, 10.681674, 8.351778], [4.098317, 10.686057, 9.620735], [5.147257, 5.393398, 7.059071], [6.152268, 7.155056, 8.313638], [4.116851, 7.129096, 9.585884], [5.201388, 1.842079, 7.036096], [6.182182, 3.621646, 8.288852], [4.120791, 3.587163, 9.497535], [8.130301, 17.71121, 7.075475], [6.210609, 0.087348, 8.30657], [4.155665, 0.101184, 9.524013], [14.252545, 14.185528, 7.138374], [3.019681, 15.979643, 8.323415], [13.252026, 16.005756, 9.601601], [2.038861, 10.677431, 7.153154], [3.048765, 12.443537, 8.385026], [13.268905, 12.441422, 9.653315], [2.09695, 7.168014, 7.08229], [3.078109, 8.911884, 8.375943], [13.273109, 8.880289, 9.593914], [2.107471, 3.628404, 7.008317], [3.107609, 5.378892, 8.296839], [1.058075, 5.353072, 9.514731], [5.052449, 19.469502, 6.993562], [3.134863, 1.845543, 8.234546], [1.095555, 1.852944, 9.44689], [14.224525, 17.704173, 7.044371], [12.328898, 0.098978, 8.221329], [10.309847, 0.141271, 9.478824], [5.467193, 14.578016, 13.373885], [9.11005, 13.402657, 13.505491], [10.814217, 14.849861, 14.12618], [7.422491, 11.944431, 12.900907], [7.616932, 15.086993, 14.066875], [10.568912, 11.736372, 12.855201], [10.446564, 17.019028, 13.381099], [14.081397, 15.808214, 13.332389], [3.541438, 17.289219, 13.810738], [12.361961, 14.357278, 12.803062], [12.630748, 17.499573, 14.0124], [3.276141, 14.092825, 12.758577], [2.818482, 7.340549, 13.117954], [6.477376, 6.115955, 13.259608], [8.159149, 7.507118, 14.052481], [4.841145, 4.701138, 12.471312], [4.95583, 7.737658, 13.917272], [7.948957, 4.447177, 12.57722], [7.795864, 9.736334, 13.470301], [11.424844, 8.548871, 13.296209], [13.13981, 9.940962, 14.009354], [9.681651, 7.143552, 12.66334], [9.975575, 10.167289, 14.115998], [12.882725, 6.954003, 12.460052], [12.754405, 12.162783, 13.449863], [4.148917, 10.979148, 13.436274], [5.824548, 12.413074, 14.164703], [2.459913, 9.594898, 12.675549], [2.659751, 12.627285, 14.1254], [5.634697, 9.335866, 12.749616], [0.203902, 0.030529, 13.023207], [6.785024, 18.22488, 13.123527], [5.504537, 0.296562, 13.807047], [5.115436, 16.716248, 12.550082], [2.371053, 0.519805, 13.635803], [8.303563, 16.522687, 12.699247], [5.177976, 2.477752, 13.088627], [8.818151, 1.243073, 13.165905], [10.543073, 2.690374, 13.720364], [10.057271, 19.179878, 12.608457], [7.336999, 2.897408, 13.845403], [13.175843, 18.917061, 12.562644], [10.128613, 4.903383, 13.126189], [1.516777, 3.677031, 12.914857], [3.172516, 5.111387, 13.655788], [12.04114, 2.220279, 12.328819], [12.325831, 5.329314, 13.664941], [3.036707, 2.018229, 12.326464]]}}, "notes_on_the_results": {"warnings": ["One barrier is too near zero for this method to settle the type of alignment.", "In this cell PdS₂ ripples by 0.6 Å from crest to trough, in r²SCAN+rVV10. The spacing is between the faces' mean heights, and the binding is against the sheets held in that shape."]}, "run_times": ["relaxation in r²SCAN+rVV10, in our DFT code (114 atoms): 450 s on 16 vCPUs (Intel Xeon).", "single point in r²SCAN+rVV10, in our DFT code, 3 runs (48 to 114 atoms): 61 to 88 s each on 16 vCPUs (AMD EPYC, Intel Xeon)."]}